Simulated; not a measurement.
{"title": "C₂H₄(g) → C₂H₄*, at two neighbouring top atoms (bare Si and bare Si) on otherwise H-covered 4H-SiC(0001)", "sort": "addition to dangling bonds", "process": "epitaxy on 4H-SiC from the vapour, or its doping, pretreatment or contamination", "equation": "C₂H₄(g) → C₂H₄*", "surface": "H-covered 4H-SiC(0001): the face that ends in Si. Each dangling bond bears H, except at the reacting site. The site is two neighbouring top atoms (Si and Si), which are bare. What it costs to uncover a site isn't counted. In the equation, * marks a group on the surface.", "molecules": ["ethylene"], "series": [{"series": "addition to dangling bonds, as the reaction changes (crystal: 4H-SiC; face: (0001); cover of the other sites: H; at two neighbouring top atoms (bare Si and bare Si))", "what_changes": "the reaction", "here": "C₂H₄(g) → C₂H₄*"}, {"series": "addition to dangling bonds, as the face changes (reaction: C₂H₄(g) → C₂H₄*; crystal: 4H-SiC; cover of the other sites: H)", "what_changes": "the face", "here": "(0001), at two neighbouring top atoms (bare Si and bare Si)"}], "method": {"slab": "The slab has 8 atomic layers, and was built at the bulk's r²SCAN+rVV10 lattice constants. Its lowest two layers are held, as is the underside's ending of H. The top's reconstruction and cover were chosen, and weren't tested against others. For this record DFT relaxed all but the 36 held atoms of the slab's 118 (Si₄₈C₄₈H₂₂), in a periodic cell of 10.65 by 10.65 Å at 120° (0.98 nm²) that is 25 Å high.", "dft": "Plane-wave PAW DFT in our DFT code, with a cutoff of 510 eV (around which the plane waves fade out), a 2×2 mesh of k-points shifted from Γ by 0.5 and 0.5 of a step, Gaussian smearing of 0.02 eV and a dipole correction. Each gas is one molecule in a box, at the same cutoff. Structures were converged on r²SCAN+rVV10's own forces, to 0.03 eV/Å unless a doubt says otherwise, by our optimiser, in which a learned potential only chooses the next point. Each energy is then a single point with a search for lower electronic states, magnetic ones included. The values in HSE06-D3(BJ), rev-vdW-DF2, RPBE and ωB97M-V are such single points on r²SCAN+rVV10's structures, and not those methods' own minima or saddles. RPBE has no dispersion term, so can put a state that dispersion binds, as it does a large adsorbed molecule, far too high.", "search": "Paths were searched with the potential PET-MAD (PET-MAD-S 1.6, learned from r²SCAN without spin), with D3(BJ) added. From 1 choice of reacting atoms it relaxed 80 poses with the bonds half made, tried to climb from 1 of them to saddles, and drove the bonds from 10 other starts, and found 10 paths, repeats included. One of the lowest paths was then tried in DFT. A lower path, or another reaction altogether, may exist. Any barrier between the gas and the path's start wasn't searched for in DFT.", "zero_point_terms": "They are harmonic, from the vibrations of 18 atoms at and around the reacting bonds, with all the others held. Each is for r²SCAN+rVV10's own states, and needn't suit a method whose value is between others.", "warnings": "The optimiser's points go through the program's interface for dynamics, which can warn of a trajectory's energy whenever the search jumps to an unrelated structure. A real change of electronic state at a given structure shows against its single point, and is then listed as a doubt."}, "known_errors": ["This sort of step missed our check against measurements. Against the measured activation energy of acetylene's sticking on Si(001), with zero-point terms added and the lowest of our mechanisms, r²SCAN+rVV10 was 0.50 eV too low (311% of its size). On the same structures the error was 0.48 eV (302%) in HSE06-D3(BJ), 0.41 eV (255%) in rev-vdW-DF2, 0.01 eV (6%) in RPBE. An apparent activation energy of sticking is only a rough measure of the saddle's energy from the gas.", "In 94 random steps of this kind, a second search with two to four times the tries found a path more than 0.1 eV lower, or one with no barrier, in 6, where barriers averaged 1.0 eV. Six slower ones hadn't ended, and neither search can find a mechanism that wasn't among its routes.", "On our structures, mostly of non-metals, VASP's single points repeated 133 of r²SCAN+rVV10's barriers to 0.008 eV on average (1% of their mean size), and 159 reaction energies to 0.012 eV (1%). A finer k-mesh moved such values by under 0.01 eV on average (under 1%), and by 0.17 eV at most.", "Energies are electronic ones, extrapolated to no smearing, with no zero-point, thermal or entropy terms and no spin–orbit coupling. They hold for this slab and coverage, and the slab's size wasn't varied for this case."], "doubts": ["Some of these results are doubtful; see the notes after them."], "reacting_bonds": {"site_and_mechanism": "one C atom bonds to each site", "bonds_to_form": ["C119–Si5", "C120–Si1"]}, "outcome": "No barrier was found along this path. DFT followed it downhill to the reacted state. It starts 0.24 eV below the reactants apart, with the gas's nearest atom 2.6 Å from one of the surface's.", "values": [{"quantity": "barrier from the path's start to its end", "definition": "No saddle was found, in r²SCAN+rVV10. The other methods didn't test that.", "eV": {"r²SCAN+rVV10": 0.0}}, {"quantity": "reaction energy", "definition": "The energy of the path's end less that of the reactants apart. It's negative where the step releases energy. The product is the minimum in which this path ends, and may not be the lowest.", "eV": {"r²SCAN+rVV10": -3.88, "HSE06-D3(BJ)": -4.16, "rev-vdW-DF2": -3.8, "RPBE": -3.01, "ωB97M-V": -4.35}, "agreement": "The slab's 4 methods with dispersion agree on the sign, and span 0.55 eV, or 14% of r²SCAN+rVV10's value. RPBE, without dispersion, has the same sign as r²SCAN+rVV10.", "zero_point_term_to_add_eV": {"r²SCAN+rVV10": 0.13}}], "states": {"about": "All of these are r²SCAN+rVV10's, unless a key names another method. An atom's number is its place in the cell, and a bonded neighbour is any atom within about 1.3 times the sum of the covalent radii, which at a saddle can be a mere contact. Energies count from the surface before the step, with any arriving gas far away. Stiff vibrations are the harmonic ones above 1300 cm⁻¹, of the atoms around the reacting bonds alone. Atoms' moments are Hirshfeld's. A slab's gap and edges are those of the whole thin slab at its k-points, surface states and underside included, so they aren't the material's own. Those points omit Γ, so they can overstate even the slab's gap, and serve only to compare states. Where a molecule has no bound empty level, its LUMO is a state of its box. The dipole is the whole cell's, and is positive where its positive end is on top.", "in_order": [{"state": "the surface before the step", "is": "a minimum", "bonded_neighbours_Å": {"Si1": "C23 1.88, C15 1.88, C13 1.88", "Si5": "C19 1.88, C15 1.88, C18 1.88"}, "bader_charges_e": {"Si1": 2.16, "Si5": 2.16}, "moments_muB": {"cell": -2.0, "Si1": -0.61, "Si5": -0.61, "C15": -0.11}, "gap_eV": {"r²SCAN+rVV10": 1.67, "HSE06-D3(BJ)": 2.09}, "band_edges_from_the_vacuum_eV": {"r²SCAN+rVV10": {"highest_filled": -5.28, "lowest_empty": -3.61}, "HSE06-D3(BJ)": {"highest_filled": -5.52, "lowest_empty": -3.43}}, "dipole_e_Å": -1.01}, {"state": "the arriving gas", "is": "a molecule of C₂H₄", "stiff_vibrations_per_cm": [1384, 1472, 1683, 3119, 3139, 3196, 3226], "bonded_neighbours_Å": {"C119": "H121 1.08, H122 1.08, C120 1.32", "C120": "H124 1.08, H123 1.08, C119 1.32"}, "bader_charges_e": {"C119": -0.03, "C120": -0.03}, "homo_lumo_gap_eV": {"r²SCAN+rVV10": 6.24, "HSE06-D3(BJ)": 7.1}}, {"state": "the path's start", "is": "no minimum, but the point from which DFT's free relaxation began, as the potential's search placed it", "energy_eV": -0.24, "lengths_Å": {"C119–Si5": 3.67, "C120–Si1": 3.55}}, {"state": "the path's end", "is": "a minimum", "energy_eV": -3.88, "lengths_Å": {"C119–Si5": 1.91, "C120–Si1": 1.91}, "stiff_vibrations_per_cm": [1424, 1439, 3039, 3045, 3077, 3093], "bonded_neighbours_Å": {"Si1": "C15 1.87, C13 1.89, C23 1.91, C120 1.91", "Si5": "C15 1.87, C18 1.89, C19 1.91, C119 1.91", "C119": "H121 1.09, H122 1.09, C120 1.58, Si5 1.91", "C120": "H123 1.09, H124 1.09, C119 1.58, Si1 1.91"}, "bader_charges_e": {"Si1": 2.85, "Si5": 2.85, "C119": -0.7, "C120": -0.7, "sum over the atoms from the gas": -1.35}, "gap_eV": {"r²SCAN+rVV10": 3.15, "HSE06-D3(BJ)": 3.75}, "dipole_e_Å": -0.81}]}, "structures": {"about": "Positions in Å of the reacting groups and the atoms that hold them, with the vacuum along +z. The slab is periodic in its plane, so two bonded atoms may be printed a cell apart. The minima and saddles are r²SCAN+rVV10's.", "the path's start": "Si1 1.77 -0.01 15.23; Si5 1.77 3.09 15.23; C13 3.55 0.00 14.63; C15 0.88 1.54 14.65; C18 3.55 3.07 14.63; C19 0.88 4.62 14.62; C23 0.88 -1.55 14.62; C119 1.34 2.08 18.73; C120 1.34 0.76 18.67; H121 2.24 2.65 18.93; H122 0.43 2.66 18.62; H123 2.25 0.18 18.81; H124 0.43 0.19 18.51", "the path's end": "Si1 1.77 0.09 15.27; Si5 1.77 2.98 15.27; C13 3.55 0.01 14.63; C15 0.86 1.54 14.53; C18 3.55 3.06 14.63; C19 0.90 4.58 14.69; C23 0.90 -1.51 14.69; C119 1.80 2.33 17.07; C120 1.80 0.75 17.07; H121 2.68 2.70 17.60; H122 0.93 2.69 17.62; H123 2.68 0.37 17.60; H124 0.93 0.38 17.61"}, "notes_on_the_results": {"doubts": ["The total spin changes between the reactants apart and the path's start. The crossing between the spin states wasn't calculated, and may lie higher or slow the step.", "The program warned of the electronic state or energy of the surface before the step (changed order).", "The program warned of the electronic state or energy of the path's start (changed order)."]}, "run_times": ["relaxations with the learned potential PET-MAD and D3(BJ) (118 atoms): 30 s on 8 vCPUs (Intel Xeon).", "r²SCAN+rVV10 relaxation in our DFT code, with the learned potential PET-MAD choosing the steps, 5 runs (118 atoms): 130 to 211 s each on 16 vCPUs (AMD EPYC).", "r²SCAN+rVV10 single point in our DFT code, with a search for lower electronic states, 7 runs (118 to 124 atoms): 69 to 338 s each on 16 vCPUs (AMD EPYC).", "search for the step's paths with the learned potential PET-MAD and D3(BJ) (124 atoms): 192 s on 16 vCPUs (Intel Xeon).", "r²SCAN+rVV10 relaxation of a molecule in our DFT code, with the learned potential PET-MAD choosing the steps (6 atoms): 15 s on 8 vCPUs (AMD EPYC).", "r²SCAN+rVV10 single point of a molecule in our DFT code, with a search for lower electronic states (6 atoms): 28 s on 8 vCPUs (AMD EPYC).", "r²SCAN+rVV10 search for saddles and their ends in our DFT code, with the learned potential PET-MAD choosing the steps (124 atoms): 322 s on 16 vCPUs (AMD EPYC).", "rev-vdW-DF2 single point of a molecule in our DFT code, with a search for lower electronic states (6 atoms): 9 s on 8 vCPUs (AMD EPYC).", "RPBE single point of a molecule in our DFT code, with a search for lower electronic states (6 atoms): 5 s on 8 vCPUs (AMD EPYC).", "HSE06-D3(BJ) single point of a molecule in our DFT code, with a search for lower electronic states (6 atoms): 13 s on 8 vCPUs (AMD EPYC).", "ωB97M-V single point of a molecule in our DFT code, with a search for lower electronic states (6 atoms): 30 s on 8 vCPUs (AMD EPYC).", "rev-vdW-DF2 single point in our DFT code, with a search for lower electronic states, 2 runs (118 to 124 atoms): 47 to 92 s each on 16 vCPUs (AMD EPYC).", "RPBE single point in our DFT code, with a search for lower electronic states, 2 runs (118 to 124 atoms): 37 to 91 s each on 16 vCPUs (AMD EPYC).", "HSE06-D3(BJ) single point in our DFT code, with a search for lower electronic states, 2 runs (118 to 124 atoms): 13 to 14 s each on one H200.", "ωB97M-V single point in our DFT code, with a search for lower electronic states, 2 runs (118 to 124 atoms): 34 to 35 s each on one H200.", "r²SCAN+rVV10 force constants by finite differences in our DFT code, 2 runs (118 to 124 atoms): 687 to 5,460 s each on 16 vCPUs (AMD EPYC, Intel Xeon).", "r²SCAN+rVV10 force constants by finite differences in our DFT code (6 atoms): 66 s on 8 vCPUs (AMD EPYC)."]}